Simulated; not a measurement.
{"formula": "Ta5MnFe4", "space_group": "P4/mmm", "property": "relaxed structure and formation energy", "method": {"name": "r²SCAN", "program": "our DFT code", "known_error": "On magnetic metals in our tests, it missed measured formation enthalpies by 0.08 eV per atom and volumes by 2% on average. Its competing phases and elements may have used any of our builds. Put on one zero, their energies agreed within 0.13 meV per atom in nine of ten, but about one magnetic run in fifty ended in another state."}, "notes": ["A learned potential took the relaxation's first steps, and DFT finished it. No distortion of lower symmetry was looked for, except any that an order of spins or orbitals brings, so the crystal may be unstable against one.", "The values with spin–orbit coupling rest on a further run, with no atom moved and the spins started along c. All the others leave it out. In our tests on six compounds, our DFT code and VASP differed by 0.01 eV per atom on average in the coupling's effect on the formation energy.", "The hull is built from a list of measured and predicted phases of these elements, in the same method. Most of those were relaxed by a learned potential and then loosely by DFT, which in a few left the potential's cell as it was.", "In our tests the cohesive energies of 22 transition metals missed by 0.4 eV per atom on average, and a compound carries its elements' errors in proportion.", "The states at the Fermi level are averaged over about 0.1 eV.", "A label such as Ta1 counts that element's sites, in the structure's order.", "The formation energy is relative to bcc Ta, antiferromagnetic δ-Mn (lower in r²SCAN than its usual form) and ferromagnetic bcc Fe.", "Our list of phases has no other structure of this formula, so none was compared.", "r²SCAN puts the magnetic metals Cr, Fe and Co too low in energy beside many of their compounds, so one that has been made can seem unstable, most of all where that element is among its competing phases. In our tests, the formation energies of CoSb, Co₂P, Zr₂Co, HfCo₂, FeGe, FeSi and Cr₃Si lay about 0.1 to 0.2 eV per atom above measured ones, but those of Pt's alloys with Cr or Fe (CrPt₃, FePt, FePt₃ and Fe₃Pt) lay about as far below.", "r²SCAN can give a metal moments that are too large, or that the real one lacks, and can choose the wrong order."], "structure": {"cell": {"a": 3.056, "c": 15.31}, "sites": [["Ta", "1a", 0, 0, 0], ["Ta", "2g", 0, 0, 0.2005], ["Ta", "2g", 0, 0, 0.4009], ["Mn", "1d", 0.5, 0.5, 0.5], ["Fe", "2h", 0.5, 0.5, 0.1004], ["Fe", "2h", 0.5, 0.5, 0.3016]], "relaxed_in": "r²SCAN", "before_relaxation": {"source": "a calculated one from the Alexandria database", "space_group": "P4/mmm", "cell": {"a": 3.062, "c": 15.337}, "sites": [["Ta", "1a", 0, 0, 0], ["Ta", "2g", 0, 0, 0.2001], ["Ta", "2g", 0, 0, 0.4005], ["Mn", "1d", 0.5, 0.5, 0.5], ["Fe", "2h", 0.5, 0.5, 0.1007], ["Fe", "2h", 0.5, 0.5, 0.3012]]}}, "values": {"formation_energy_eV_per_atom": -0.062, "energy_above_hull_meV_per_atom": 38, "cohesive_energy_eV_per_atom": 6.23, "band_gap_eV": 0.0, "states_at_fermi_level_per_eV_per_atom": 0.57, "unenhanced_sommerfeld_coefficient_mJ_per_K2_per_mol_of_atoms": 1.35, "density_g_per_cm3": 13.74, "volume_Å3_per_atom": 14.29, "magnetic_order": "ferromagnetic", "kind_of_order_is_decided_in_this_method": true, "net_moment_μB_per_formula_unit": 3.85, "formation_energy_with_spin_orbit_eV_per_atom": -0.076, "band_gap_with_spin_orbit_eV": 0.0, "states_at_fermi_level_with_spin_orbit_per_eV_per_atom": 0.58, "dimensions_of_bonding": 3, "is_polar": false, "nearest_neighbours_Å": {"Ta–Fe": 2.64, "Ta–Mn": 2.64}, "neighbours": {"Ta1": "8 Fe at 2.65 Å and 6 Ta (4 at 3.06 and 2 at 3.07 Å)", "Ta2": "8 Fe (4 at 2.65 and 4 at 2.66 Å) and 6 Ta (4 at 3.06 and 2 at 3.07 Å)", "Ta3": "4 Mn at 2.64 Å, 4 Fe at 2.64 Å and 6 Ta (1 at 3.03, 4 at 3.06 and 1 at 3.07 Å)", "Mn": "8 Ta at 2.64 Å, 2 Fe at 3.04 Å and 4 Mn at 3.06 Å", "Fe1": "8 Ta at 2.65 Å and 6 Fe (4 at 3.06 and 2 at 3.08 Å)", "Fe2": "8 Ta (4 at 2.64 and 4 at 2.66 Å), 1 Mn at 3.04 Å and 5 Fe (4 at 3.06 and 1 at 3.08 Å)"}, "lowest_mixture_of_other_formulas": [{"formula": "Ta7Fe6", "space_group": "R-3m", "share_of_atoms": 0.4, "formation_energy_eV_per_atom": -0.089, "structure_is_from": "the Materials Project"}, {"formula": "Ta6Fe7", "space_group": "R-3m", "share_of_atoms": 0.4, "formation_energy_eV_per_atom": -0.094, "structure_is_from": "the Materials Project"}, {"formula": "TaMn", "space_group": "Pm-3m", "share_of_atoms": 0.2, "formation_energy_eV_per_atom": -0.131, "structure_is_by_analogy": true}], "energy_above_that_mixture_meV_per_atom": 38}, "run_times": {"relaxation_and_ground_state": ["The learned potential PET-OMat, first guess at the structure, which DFT may not use (10 atoms): 10 s on 4 vCPUs (AMD EPYC).", "Our DFT code, r²SCAN single point, 12 runs (10 atoms): from 10 s (324 k-points, light settings) to 22 s (288 k-points, spin-polarised, light settings) on 4 vCPUs (AMD EPYC), summing to 3.7 min.", "Our DFT code, r²SCAN single point, 29 runs (spin-polarised): from 11 s (20 atoms, 200 k-points, light settings) to 87 s (40 atoms, 128 k-points, light settings) on 16 vCPUs (AMD EPYC), summing to 11 min.", "Our DFT code, r²SCAN relaxation, 10 runs (spin-polarised): from 16 s (10 atoms, 288 k-points, 5 steps) to 98 s (40 atoms, 84 k-points, 6 steps) on 16 vCPUs (AMD EPYC), summing to 5.7 min.", "Our DFT code, r²SCAN single point, 2 runs (10 atoms, spin-polarised, light settings): 52 s (288 k-points) and 62 s (324 k-points) on 4 vCPUs (AMD EPYC).", "Our DFT code, r²SCAN single point with band energies (10 atoms, 676 k-points, bands at 162 k-points, spin-polarised): 25 s on 16 vCPUs (AMD EPYC).", "Our DFT code, r²SCAN single point with density of states (10 atoms, 162 k-points, 1,296-point k-mesh for the density of states, spin-polarised): 18 s on 16 vCPUs (AMD EPYC).", "Our DFT code, r²SCAN+SOC single point with density of states (10 atoms, 162 k-points, 1,296-point k-mesh for the density of states): 33 s on 16 vCPUs (AMD EPYC).", "Together these used 5.1 vCPU-hours."]}}